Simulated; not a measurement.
{"formula": "TlInSe2", "space_group": "I4/mcm", "property": "the gap in a hybrid made for molecules, with unscreened exchange at long range", "method": {"name": "a long-range corrected hybrid, starting from the crystal as relaxed in r²SCAN+rVV10", "program": "dft", "settings": {"hybrid": "CAM-B3LYP"}, "run_in": "CAM-B3LYP", "as_run": ["The DFT code calculated the crystal as relaxed in r²SCAN+rVV10, with no atom moved, in CAM-B3LYP, which has 19% exact exchange at short range and 65% at long range, with parameters fitted to molecules."], "in_general": "CAM-B3LYP (Yanai et al., 2004) and LC-ωPBE (Vydrov and Scuseria, 2006) lack a crystal's screening. Spin–orbit coupling and zero-point motion are left out. Allowing for those, in our tests CAM-B3LYP's gaps were 1 to 3 eV too wide in semiconductors and main-group oxides, and LC-ωPBE's 4 to 5, reaching 5 and 7 with partly filled d shells. CAM-B3LYP was within about 1 eV in alkali halides and alkaline-earth fluorides. The DFT code gives the levels and the moments. Our own scripts find the band edges, taking levels between the k-mesh's points from a like hybrid of shorter range.", "caveats": ["Spin–orbit coupling, which is left out, may narrow this gap. In our tests on 202 insulators with thallium, pooled over methods from PBE and r²SCAN to hybrids and G₀W₀, it took 0.15 eV off the gap in the median, and up to 1.0."]}, "notes": ["The DFT code calculated the crystal as relaxed in r²SCAN+rVV10, with no atom moved, in CAM-B3LYP, which has 19% exact exchange at short range and 65% at long range, with parameters fitted to molecules."], "structure": {"cell": {"a": 8.06, "c": 6.859}, "sites": [["Tl", "4a", 0, 0, 0.25], ["In", "4b", 0, 0.5, 0.25], ["Se", "8h", 0.1736, 0.6736, 0]], "relaxed_in": "r²SCAN+rVV10", "starting_structure": "a measured one from the Crystallography Open Database"}, "values": {"band_gap_by_CAM-B3LYP_in_eV": 3.48}, "notes_on_the_results": {"notes": ["Band gap (CAM-B3LYP): 3.48 eV, direct, at the zone-boundary point k = (1, 0, 0). Spin–orbit coupling, which is left out, may narrow this gap. In our tests on 202 insulators with thallium, pooled over methods from PBE and r²SCAN to hybrids and G₀W₀, it took 0.15 eV off the gap in the median, and up to 1.0. r²SCAN+rVV10's own gap is 0.92 eV, and direct. Here k is in the reciprocal axes of the conventional cell."]}, "run_times": {"this_calculation": ["CAM-B3LYP single point (8 atoms, 4×4×4 k-mesh): 18 s on 16 vCPUs (AMD EPYC).", "The DFT code, double-range-separated hybrid single point with band energies (8 atoms, 4×4×4 k-mesh, bands at 2 k-points): 33 s on 16 vCPUs (AMD EPYC).", "Together these used 14 vCPU-minutes."]}}